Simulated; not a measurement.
{"formula": "Na4Ba2SrAs4", "space_group": "Immm", "property": "band gap", "method": {"name": "HSE06, without phonons or spin–orbit coupling, but for the values that name the coupling", "program": "dft", "known_error": "In our tests on 27 semiconductors to which it gave under 1 eV, HSE06 missed the measured gap by 0.2 eV on average."}, "notes": ["HSE06's band edges were sought on its k-mesh, at points where the ground state's bands lie at or near their edges, and where its own levels pointed to a narrower gap. So a place that symmetry doesn't fix is usually taken from those bands, and is only rough.", "Coordinates of k are in the reciprocal axes of the conventional cell."], "structure": {"cell": {"a": 4.932, "b": 7.426, "c": 15.993}, "sites": [["Na", "8l", 0, 0.2009, 0.1747], ["Ba", "4i", 0, 0, 0.3731], ["Sr", "2b", 0, 0.5, 0.5], ["As", "4g", 0, 0.3303, 0], ["As", "4j", 0.5, 0, 0.2031]], "relaxed_in": "r²SCAN+rVV10", "starting_structure": "a calculated one from the Open Quantum Materials Database"}, "values": {"band_gap_eV": 0.71, "gap_type": "indirect", "valence_top_at": "zone-boundary point k = (0, 0, 1)", "conduction_bottom_at": "near k = (0, 0.47, 0)", "least_direct_gap_eV": 0.88, "least_direct_gap_at": "near k = (0, 0.47, 0)", "band_gap_with_spin_orbit_eV": 0.71}, "ground_state": {"method": "r²SCAN+rVV10", "program": "dft", "energy_above_hull_meV_per_atom": 17, "band_gap_eV": 0.39, "magnetic_order": "none"}, "notes_on_the_results": {"notes": ["Spin–orbit coupling doesn't change the gap in r²SCAN on this structure, and so is taken not to change HSE06's."]}, "run_times": {"this_property": ["HSE06 single point with band energies (11 atoms, 48 k-points, bands at 3 k-points): 11 s on 16 vCPUs (AMD EPYC).", "r²SCAN single point, 2 runs (11 atoms): 12 s (45 k-points) and 17 s (135 k-points) on 4 vCPUs (Intel Xeon).", "r²SCAN single point with band energies (11 atoms, 96 k-points, bands at 79 k-points): 18 s on 16 vCPUs (Intel Xeon).", "r²SCAN single point with band energies (11 atoms, 96 k-points, bands at 12 k-points): 22 s on 4 vCPUs (Intel Xeon).", "r²SCAN+SOC single point with band energies (11 atoms, 48 k-points, with a search for the band edges over many further k-points): 24 s on 16 vCPUs (Intel Xeon).", "Together these used 18 vCPU-minutes.", "Of these, the runs added for a study of the band edges with spin–orbit coupling (methods run: r²SCAN, r²SCAN+SOC) used 15 vCPU-minutes.", "A calculation may also rest on runs that weren't added for it."]}}